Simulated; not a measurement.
{"material": "Cmcm Zr₃AlN(001) on P6₃/mmc Er(10-11)", "family": "joints between two conductors", "design": {"substrate": "Er", "film": "Zr3AlN", "fit": 1}, "method": "One abrupt interface between two stoichiometric slabs in vacuum, at 0 K, with the film strained to the substrate. Indices are on the axes of each space group's standard setting. Each crystal was relaxed beforehand in r²SCAN+rVV10 in VASP. The learned potential PET-MAD ranked its faces and endings, and with D3 chose the arrangement, and but for magnetic metals and some other magnets set the film's thinning and inner displacements and each slab's far face, which DFT holds as they are. r²SCAN+rVV10 in our DFT code (PAW, 480 eV, dipole correction) relaxed up to 6 Å on each side of the interface, and the same atoms of each slab alone, for up to three pairs of endings. The values are those of the pair with the highest work of separation less the cost of its two cuts, which is the potential's less what the bare slabs gain in DFT.", "check_against_measurements": {"summary": "The works were compared with published values for 30 pairs. The 6 pairs of solid elements, whose values rest on estimated surface energies, were 0.27 J/m² off (root mean square), but the 24 of a metal on a carbide, nitride or boride, mostly measured as liquid drops and then raised by 28% (the median by which the solid metals' calculated surface energies exceed their liquids' measured surface tensions), were 1.3 J/m² too high on average, and their differences hardly beat predicting none (1.15 against 1.26 J/m²). The work functions of 41 faces, nearly all of elements, were 0.31 eV off, and 0.11 eV too low on average. Works between other compounds, and the distance, are unchecked. About a fifth of the library was added after this comparison: most of its magnets, ordered alloys and semimetals, every crystal of over 24 atoms, and those with Pr, Nd or a noble gas.", "properties": {"work of separation": {"bar": "missed, with an error in a change of 1.18 J/m², against a bar of 0.45 and 1.44 for predicting no change", "least_change_taken_as_resolved": "1.45 J/m²"}, "contact potential": {"bar": "missed, with an error in a change of 0.41 eV, against a bar of 0.30 and 0.82 for predicting no change", "least_change_taken_as_resolved": "0.45 eV"}}}, "known_limit": "Where our DFT code holds a lanthanide's 4f shell in the core, it uses pslibrary's PAW files with an added f projector. That projector was set by agreement with VASP, so a repeat in VASP isn't wholly independent.", "warnings": ["The 4f electrons of Er are held in the core, as for a trivalent atom, by pslibrary's PAW files with an added f projector that was set by agreement with VASP.", "Nothing tests how far the two crystals would react in time, or whether this interface could be grown. Other faces, endings or oxygen contents can give very different values."], "substrate": {"formula": "Er", "space_group": "P6_3/mmc", "lattice_lengths_A": [3.568, 3.568, 5.516], "face": "(10-11)", "cells_in_the_ending": 1, "outer_planes_before_relaxing": "Er, Er at 0.4 Å, Er at 2.7 Å", "bare_work_function_eV": 3.31}, "film": {"formula": "Zr3AlN", "space_group": "Cmcm", "lattice_lengths_A": [3.361, 11.527, 8.983], "face": "(001)", "cells_in_the_ending": 1, "outer_planes_before_relaxing": "ZrAl, Zr at 1.9 Å, N at 2.2 Å, Zr at 2.6 Å", "on_the_relaxed_bare_face": "each element's outermost atom lies at a depth of 0.0 Å for Al, 0.2 Å for Zr and 2.4 Å for N", "note": "The lattice lengths are the unstrained crystal's, and the bare levels the strained film's.", "bare_work_function_eV": 3.91}, "fit": "6 cells of Zr₃AlN(001) on 5 of Er(10-11), with [100] along [2-1-1-3], in 112.8 Å² and 140 atoms; the film is strained by −0.7% and −2.3% in the plane and +1.3% along its normal", "values": {"work_of_separation_J_per_m2": 2.68, "shortest_distance_across_A": 2.94, "contact_potential_eV": 0.6}, "standard_errors": {"work_of_separation_J_per_m2": 0.04, "contact_potential_eV": 0.15, "shortest_distance_across_A": 0.26}, "definitions": {"work_of_separation_J_per_m2": "The energy to part the interface into two relaxed slabs, with the film still strained.", "shortest_distance_across_A": "The shortest distance between an atom of the substrate and one of the film.", "contact_potential_eV": "The film's work function less the substrate's, on the bare faces that join.", "standard_errors": "Rough allowances for tied endings, a field in a slab, charge in r²SCAN's bands or a semimetal's gap on the k-mesh. They aren't statistical, and leave out the method's own error."}, "search": ["the learned potential PET-MAD, with D3's dispersion, relaxed 32 placings of 2 pairs of endings, and has a work of separation of 2.66 J/m² for this one", "Er ends, before relaxing and in one cell of its face, in Er, Er at 0.4 Å, Er at 2.7 Å", "Zr₃AlN ends, before relaxing and in one cell of its face, in ZrAl, Zr at 1.9 Å, N at 2.2 Å, Zr at 2.6 Å", "the potential has no spin, and was given Y in place of Er"], "other_endings": ["in the same DFT with Zr₃AlN ending in Zr, N at 0.4 Å, Zr at 0.8 Å, ZrAl at 2.6 Å, which ranks 0.09 J/m² behind: contact potential +0.29 eV and work of separation 2.59 J/m², with a bare work function of 3.60 eV for Zr₃AlN and N–Er nearest across (its joined cell's furthest atom, of Er, moved 0.75 Å)", "another pair of endings ties with the first, in this ranking or in the potential's alone, so its values could have come first"], "bonding": "shortest distance across 2.94 Å (Al–Er, the film's atom first); contacts within 1.17 times their covalent radii and 0.7 Å of both atoms' shortest: Al–Er 14.2 per nm² at 2.94–3.57 Å, Zr–Er 14.2 per nm² at 3.11–3.80 Å", "structure": {"cell_A": [[1.784, 6.323, 0.0], [-16.058, 6.323, 0.0], [0.0, 0.0, 40.32]], "symbols": "Er Er Er Er Er Er Er Er Er Er Er Er Er Er Er Er Er Er Er Er Er Er Er Er Er Er Er Er Er Er Er Er Er Er Er Er Er Er Er Er Er Er Er Er Er Er Er Er Er Er Zr N Zr Zr Al Zr N Zr Zr Al Zr N Zr Zr Al Zr N Zr Zr Al Zr N Zr Zr Al Zr N Zr Zr Al Zr N Zr Zr Al Zr N Zr Zr Al Zr N Zr Zr Al Zr N Zr Zr Al Zr N Zr Zr Al Zr N Zr Zr Al Zr N Zr Zr Al Zr N Zr Zr Al Zr N Zr Zr Al Zr N Zr Zr Al Zr N Zr Zr Al Zr N Zr Zr Al", "substrate_atoms": 50, "positions_from_the_learned_potential_A": [[-12.49, 7.34, 7.36], [-12.49, 10.73, 7.8], [-10.7, 8.82, 10.01], [-12.49, 5.89, 10.48], [-12.49, 10.33, 12.85], [-10.71, 7.42, 13.3], [-12.46, 5.55, 15.73], [-12.49, 8.93, 16.2], [-10.55, 7.05, 18.78], [-10.43, 10.41, 18.89], [-8.92, 7.34, 7.36], [-10.71, 4.41, 7.8], [-7.14, 8.82, 10.01], [-8.92, 5.89, 10.48], [-8.92, 10.33, 12.85], [-7.14, 7.42, 13.3], [-8.94, 5.48, 15.63], [-8.94, 8.87, 16.02], [-7.18, 6.86, 18.37], [-8.83, 3.82, 18.68], [-5.35, 7.34, 7.36], [-7.14, 4.41, 7.8], [-5.35, 2.49, 10.01], [-5.35, 5.89, 10.48], [-7.14, 4.0, 12.85], [-3.57, 7.42, 13.3], [-5.31, 5.47, 15.71], [-5.33, 8.85, 16.04], [-3.78, 7.05, 18.84], [-5.25, 4.0, 19.03], [0.0, 1.02, 7.36], [-0.0, 4.41, 7.8], [-14.27, 8.82, 10.01], [-14.28, 12.21, 10.48], [0.0, 4.0, 12.85], [-14.27, 7.42, 13.3], [-14.3, 11.83, 15.74], [0.01, 2.57, 16.06], [-14.29, 6.86, 18.62], [-14.52, 10.25, 19.05], [-1.78, 7.34, 7.36], [-3.57, 4.41, 7.8], [-1.78, 2.49, 10.01], [-1.79, 5.89, 10.48], [-3.57, 4.0, 12.85], [-1.78, 1.09, 13.3], [-1.81, 5.56, 15.57], [-3.6, 2.55, 16.03], [-1.84, 0.89, 18.45], [-1.84, 4.3, 18.62], [-12.85, 7.91, 32.96], [-0.07, 5.95, 32.73], [0.03, 0.79, 32.29], [-12.35, 6.06, 30.38], [-14.17, 8.3, 30.43], [0.1, 0.77, 28.5], [0.03, 5.92, 28.13], [-12.83, 7.91, 27.77], [-0.39, 2.63, 25.88], [-14.65, 6.71, 25.92], [-12.83, 7.91, 24.05], [0.02, 5.91, 23.64], [0.09, 0.77, 23.38], [-12.33, 6.1, 21.5], [-14.33, 8.2, 21.38], [-1.85, 4.75, 32.96], [-6.91, 2.78, 32.73], [-5.02, 3.95, 32.29], [-1.35, 2.9, 30.38], [-3.17, 5.13, 30.43], [-4.95, 3.94, 28.5], [-6.81, 2.76, 28.13], [-1.83, 4.75, 27.77], [-5.45, 5.79, 25.85], [-3.64, 3.55, 25.85], [-1.83, 4.74, 23.92], [-6.82, 2.76, 23.58], [-4.97, 3.93, 23.21], [-1.17, 2.84, 21.42], [-3.22, 5.09, 21.23], [-11.96, 11.07, 32.96], [-0.96, 2.78, 32.73], [0.92, 3.95, 32.29], [-11.46, 9.23, 30.38], [-13.28, 11.46, 30.43], [0.99, 3.94, 28.5], [-0.86, 2.76, 28.13], [-11.94, 11.07, 27.77], [0.49, 5.78, 25.88], [-13.76, 9.89, 25.9], [-11.94, 11.08, 24.02], [-0.87, 2.76, 23.65], [1.04, 3.93, 23.25], [-11.65, 9.21, 21.51], [-13.3, 11.65, 21.34], [-6.9, 7.91, 32.96], [-11.96, 5.95, 32.73], [-10.08, 7.12, 32.29], [-6.41, 6.06, 30.38], [-8.23, 8.3, 30.43], [-10.01, 7.1, 28.5], [-11.86, 5.92, 28.13], [-6.88, 7.91, 27.77], [-10.46, 8.94, 25.88], [-8.66, 6.71, 25.85], [-6.91, 7.91, 23.88], [-11.86, 5.92, 23.68], [-10.01, 7.13, 23.24], [-6.42, 6.06, 21.41], [-8.46, 8.36, 20.99], [-2.74, 1.59, 32.96], [-6.01, 5.95, 32.73], [-4.13, 7.12, 32.29], [-0.46, 6.06, 30.38], [-4.06, 1.97, 30.43], [-4.06, 7.1, 28.5], [-5.92, 5.92, 28.13], [-2.72, 1.58, 27.77], [-6.35, 2.62, 25.85], [-2.74, 6.71, 25.85], [-2.74, 1.58, 23.91], [-5.92, 5.92, 23.6], [-4.05, 7.1, 23.19], [-0.39, 5.96, 21.41], [-3.96, 2.01, 21.14], [-7.8, 4.75, 32.96], [-11.07, 9.11, 32.73], [-9.19, 10.28, 32.29], [-7.3, 2.9, 30.38], [-9.12, 5.13, 30.43], [-9.12, 10.26, 28.5], [-10.97, 9.08, 28.13], [-7.77, 4.75, 27.77], [-11.34, 5.77, 25.88], [-7.77, 9.87, 25.84], [-7.8, 4.75, 23.89], [-10.98, 9.1, 23.66], [-9.12, 10.26, 23.18], [-5.53, 9.18, 21.38], [-9.26, 5.33, 21.15]], "relaxed_positions_A": [[-12.49, 7.34, 7.36], [-12.49, 10.73, 7.8], [-10.7, 8.82, 10.01], [-12.49, 5.89, 10.48], [-12.49, 10.33, 12.85], [-10.71, 7.42, 13.3], [-12.48, 5.55, 15.61], [-12.48, 8.92, 16.13], [-10.51, 7.09, 18.57], [-10.36, 10.48, 18.69], [-8.92, 7.34, 7.36], [-10.71, 4.41, 7.8], [-7.14, 8.82, 10.01], [-8.92, 5.89, 10.48], [-8.92, 10.33, 12.85], [-7.14, 7.42, 13.3], [-8.95, 5.49, 15.55], [-8.93, 8.88, 15.93], [-7.18, 6.82, 18.19], [-8.8, 3.78, 18.47], [-5.35, 7.34, 7.36], [-7.14, 4.41, 7.8], [-5.35, 2.49, 10.01], [-5.35, 5.89, 10.48], [-7.14, 4.0, 12.85], [-3.57, 7.42, 13.3], [-5.32, 5.5, 15.62], [-5.31, 8.88, 15.94], [-3.8, 7.06, 18.62], [-5.24, 4.03, 18.88], [0.0, 1.02, 7.36], [-0.0, 4.41, 7.8], [-14.27, 8.82, 10.01], [-14.28, 12.21, 10.48], [0.0, 4.0, 12.85], [-14.27, 7.42, 13.3], [-14.31, 11.82, 15.67], [-0.01, 2.56, 15.99], [-14.34, 6.86, 18.46], [-14.55, 10.27, 18.87], [-1.78, 7.34, 7.36], [-3.57, 4.41, 7.8], [-1.78, 2.49, 10.01], [-1.79, 5.89, 10.48], [-3.57, 4.0, 12.85], [-1.78, 1.09, 13.3], [-1.81, 5.56, 15.5], [-3.61, 2.53, 15.95], [-1.88, 0.85, 18.29], [-1.9, 4.29, 18.44], [-12.85, 7.95, 32.75], [-0.07, 5.99, 32.52], [0.03, 0.84, 32.08], [-12.35, 6.11, 30.17], [-14.17, 8.34, 30.22], [0.1, 0.82, 28.29], [0.03, 5.96, 27.92], [-12.83, 7.95, 27.56], [-0.4, 2.67, 25.67], [-14.65, 6.76, 25.69], [-12.82, 7.94, 23.81], [0.02, 5.96, 23.42], [0.1, 0.82, 23.16], [-12.35, 6.16, 21.23], [-14.3, 8.25, 21.17], [-1.85, 4.79, 32.75], [-6.91, 2.83, 32.52], [-5.02, 4.0, 32.08], [-1.35, 2.94, 30.17], [-3.17, 5.18, 30.22], [-4.95, 3.98, 28.29], [-6.81, 2.8, 27.92], [-1.83, 4.79, 27.56], [-5.46, 5.83, 25.63], [-3.65, 3.59, 25.64], [-1.82, 4.78, 23.71], [-6.8, 2.8, 23.36], [-4.95, 3.97, 23.02], [-1.16, 2.92, 21.17], [-3.2, 5.13, 21.02], [-11.96, 11.11, 32.75], [-0.96, 2.83, 32.52], [0.92, 4.0, 32.08], [-11.46, 9.27, 30.17], [-13.28, 11.5, 30.22], [0.99, 3.98, 28.29], [-0.86, 2.8, 27.92], [-11.94, 11.11, 27.56], [0.48, 5.83, 25.67], [-13.77, 9.93, 25.67], [-11.93, 11.11, 23.78], [-0.87, 2.81, 23.43], [1.05, 3.98, 23.04], [-11.64, 9.25, 21.24], [-13.29, 11.69, 21.13], [-6.91, 7.95, 32.75], [-11.96, 5.99, 32.52], [-10.08, 7.16, 32.08], [-6.41, 6.11, 30.17], [-8.23, 8.34, 30.22], [-10.01, 7.14, 28.29], [-11.86, 5.96, 27.92], [-6.88, 7.95, 27.56], [-10.48, 8.99, 25.66], [-8.67, 6.75, 25.64], [-6.89, 7.95, 23.67], [-11.86, 5.96, 23.44], [-9.99, 7.16, 23.03], [-6.45, 6.13, 21.18], [-8.45, 8.39, 20.79], [-2.74, 1.63, 32.75], [-6.01, 5.99, 32.52], [-4.13, 7.16, 32.08], [-0.46, 6.11, 30.17], [-4.06, 2.02, 30.22], [-4.06, 7.14, 28.29], [-5.92, 5.96, 27.92], [-2.72, 1.63, 27.56], [-6.36, 2.67, 25.63], [-2.75, 6.77, 25.64], [-2.73, 1.63, 23.7], [-5.9, 5.96, 23.38], [-4.03, 7.14, 22.99], [-0.37, 5.99, 21.17], [-3.94, 2.04, 20.94], [-7.8, 4.79, 32.75], [-11.07, 9.15, 32.52], [-9.19, 10.32, 32.08], [-7.3, 2.94, 30.17], [-9.12, 5.18, 30.22], [-9.12, 10.3, 28.29], [-10.97, 9.12, 27.92], [-7.78, 4.79, 27.56], [-11.37, 5.82, 25.67], [-7.78, 9.91, 25.62], [-7.79, 4.79, 23.67], [-10.97, 9.14, 23.43], [-9.11, 10.3, 22.98], [-5.56, 9.24, 21.14], [-9.25, 5.32, 20.94]], "largest_force_eV_per_A": 0.029}, "run_times": ["structure search with the learned potential PET-MAD and D3 (140 atoms): 152 s on 16 vCPUs (AMD EPYC).", "r²SCAN+rVV10 relaxation of a slab in our DFT code, 5 runs (50 to 140 atoms): 130 to 1,807 s each on 16 vCPUs (AMD EPYC, Intel Xeon).", "r²SCAN+rVV10 single point of a slab in our DFT code, 5 runs (50 to 140 atoms): 71 to 722 s each on 16 vCPUs (AMD EPYC, Intel Xeon)."]}